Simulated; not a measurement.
{"formula": "Tl2CdMoF6", "space_group": "Fm-3m", "property": "band gap", "method": {"name": "HSE06, without phonons or spin–orbit coupling", "program": "dft", "known_error": "In our tests HSE06 left no gap in two magnets that are measured to have one of about 1 eV or more."}, "notes": ["The calculation keeps the crystal's symmetry, so it could miss a gap that needs orbitals or charges to order, or atoms to pair.", "Spin–orbit coupling, which is left out, can open a gap in a partly filled 4d or 5d shell.", "An atomic sphere holds only a third to three quarters of a 4d or 5d ion's spin.", "The remaining notes are on the crystal's structure and ground state.", "r²SCAN+U can choose the wrong magnetic order, or give one to a crystal that really has none."], "caution": "The crystal's structure or ground state is in some doubt; see the notes after the results.", "values": {"band_gap_eV": 0.0, "sizes_of_the_largest_moments_within_atomic_spheres_μB": {"Mo": 1.79}}, "structure": {"cell": {"a": 8.849}, "sites": [["Tl", "8c", 0.25, 0.25, 0.25], ["Cd", "4a", 0, 0, 0], ["Mo", "4b", 0.5, 0.5, 0.5], ["F", "24e", 0.2654, 0, 0]], "relaxed_in": "r²SCAN+U (U = 2.7 eV on Mo)", "starting_structure": "a calculated one from the Alexandria database"}, "ground_state": {"method": "r²SCAN+U", "program": "dft", "energy_above_hull_meV_per_atom": 111, "band_gap_eV": 0.0, "band_gap_with_spin_orbit_eV": 0.0, "magnetic_order": "ferromagnetic", "kind_of_order_is_decided_in_this_method": false}, "notes_on_the_results": {"notes": ["Neither spin has a gap at the Fermi level in HSE06.", "The remaining notes are on the crystal's structure and ground state.", "The magnetic order is undecided, since the lowest states are too close to rank with confidence.", "The crystal comes out as a metal with its U, which suits insulators: a U favours moments, and an order of charges or orbitals that would open a gap can be missed."]}, "run_times": {"this_property": ["HSE06 single point with band energies (10 atoms, 5×5×5 k-mesh, bands at 5 k-points, spin-polarised): 62 s on 16 vCPUs (Intel Xeon).", "PBEsol+U single point, 2 runs (10 atoms, 16 k-points, spin-polarised): 8 to 9 s each on 4 vCPUs.", "PBEsol+U search for the lowest filling of the orbitals (10 atoms, 16 k-points, spin-polarised, light settings): 6 s on 4 vCPUs (Intel Xeon).", "HSE06 single point (10 atoms, 5×5×5 k-mesh, spin-polarised): 20 s on 16 vCPUs (Intel Xeon).", "Together these used 23 vCPU-minutes."]}}